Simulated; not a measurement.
{"fragment": "RuCl4", "formula": "RuCl4", "covered_by": "CO*, 8 in the cell, or 7.9 a nm²", "face": "Ru(0001)", "about": "Part of a network of reactions for the thermal atomic layer deposition of Ru on itself. The slab was cut from the crystal at rev-vdW-DF2's lattice (a = 2.711, c = 4.276 Å), and is 6.4 Å thick, with its lowest 50% of atoms held. In rev-vdW-DF2's tests of this slab with Cl, CO and an adatom, a finer k-mesh than the energies' moved an energy of adsorption by up to 0.01 eV (0.5%), a wider cell (where the site was the same) by 0.01 eV (0.6%), and more held layers by 0.07 eV (3.3%), where the percentages are of those energies' mean size.", "method": "Plane-wave PAW DFT in our DFT code. rev-vdW-DF2 made the structures and vibrations, from starts that learned potentials proposed, and r²SCAN+rVV10, optB88-vdW and RPBE are single points on those structures. optB88-vdW is close kin to rev-vdW-DF2, so their agreement shows little. RPBE has no dispersion, so it binds large fragments too weakly, to the slab and to each other. A star marks what is adsorbed. Energies are electronic, with no zero-point energy unless they say so. PET-MAD ran with D3 dispersion. The slab is Ru64, with its lowest 32 atoms held, in a cell of 1.02 nm² by 25 Å, with a dipole correction. Its k-mesh is 2×2 shifted for structures and 3×3 shifted for energies, which are extrapolated from a Gaussian smearing of 0.2 eV. Each energy had a search for lower electronic states. rev-vdW-DF2's also tested for a magnet, and the other methods have spin only where it found one. In a bond or a structure the slab's atoms are marked (s) and the layer's (l), and z is from the slab's highest atom under the layer alone. Atoms count as bonded within 1.22 times the sum of their covalent radii plus 0.1 Å, and hollows of different stacking aren't told apart. Wavenumbers are with the slab held still, so by the reduced mass the stretch of a bond to one of its atoms is too low, by up to about half where that atom is much the lighter. The layer is held still too, so the stretch of a heavy atom's bond to one of its light atoms can be several times too low. The layer's copies are spectators, and whatever the equation names is added to them. Every structure has that same count, which stay whole on the slab but are arranged anew, and its energy is taken against the layer alone, as its own search arranged it, which needn't be the lowest way. What is added can squeeze the spectators into the rest of a small cell, which can cost more than on a wide face at this coverage. Only a metal atom that is added, bare or in a complex, may bond to spectators, and not if one of its ligands is their like. Any other bond to one counts as another species, and so as another step. Whether such a layer would form, or last at a process's temperature, isn't tested here.", "the_layer_alone_in_rev-vdW-DF2": {"copies_by_their_bonds": {"C to 1 Ru": 8}}, "known_errors": ["Against 9 binding energies of H, O and small molecules on Ru, Rh and Ir, derived from measurements, the mean absolute error was 0.33 eV (29% of the mean size) in rev-vdW-DF2, 0.49 (43%) in r²SCAN+rVV10, 0.33 (29%) in optB88-vdW and 0.29 (25%) in RPBE. In rev-vdW-DF2, all of them were too strong. RPBE's error is mostly that of NH₃ and two alkanes, which it binds too weakly or not at all. In rev-vdW-DF2, 7 differences between them of over 0.2 eV (0.61 on average) were 25% off, and 100% had the right sign. So rev-vdW-DF2 missed our pass mark (0.2 eV and 25%, with differences under 50% off and 85% right in sign). Trends between faces are barely tested. No measured case had a halogen, a precursor or a large ligand, or was on Mo or a compound.", "In all 26 whole reactions that were checked against tabulated enthalpies (of metal halides, carbonyls and RuO₄), all four methods put the way from the gaseous precursor to the film too far uphill, by a mean 1.6 to 1.9 eV a molecule (47% to 57% of the mean size). Their spread doesn't show this error, and how it's shared among the steps is unknown.", "That check is of clean faces. Among spectators only two values were checked, water's binding among O on Ru and CO's barrier to burning among O on Rh (with 0.44 of a layer, against the measured 0.5), and the mean absolute error was 0.18 eV (20% of the mean size) in rev-vdW-DF2, 0.33 (37%) in r²SCAN+rVV10, 0.18 (21%) in optB88-vdW and 0.27 (30%) in RPBE. These are too few for a pass.", "A lower arrangement may exist. A fragment that is no step's reactant has seldom had such a start.", "Of 161 random states and tops on covered faces, a search twice as long from another seed found one lower by over 0.1 eV for 29 (18%), by 1.12 eV at most, and only a higher one for 25. It found one for 1 of the 2 that had none.", "In 14 random cases with no spin in the narrower cells, VASP's r²SCAN+rVV10 gave the saddles' heights over their two ends within 0.008 eV of this program's on average (1.0% of their mean size), and 0.04 eV at worst."], "search": "The learned potential PET-MAD relaxed 56 starts, and then 32 changes to the lowest. The starts brought the free molecule down onto the layer or into a hole in it, or took its poses from the clean face, so a lower form may lie behind a barrier. Another learned potential relaxed the lowest again. DFT relaxed 5 of the proposed structures.", "reaction": "RuCl4(g) → RuCl4*", "its_energy_eV": {"covered": {"rev-vdW-DF2": -4.24, "r²SCAN+rVV10": -4.63, "optB88-vdW": -3.85, "RPBE": -0.1, "range": "4.53 eV, 141% of their mean size (0.78 eV without RPBE)", "signs": "agree"}, "clean": {"rev-vdW-DF2": -6.16, "r²SCAN+rVV10": -6.74, "optB88-vdW": -6.04, "RPBE": -3.91}}, "rise_from_the_clean_face_eV": {"rev-vdW-DF2": 1.92, "r²SCAN+rVV10": 2.11, "optB88-vdW": 2.19, "RPBE": 3.8, "range": "1.88 eV, 75% of their mean size (0.27 eV without RPBE)", "signs": "agree"}, "entrance": "PET-MAD pressed the molecule through the layer onto the slab and lifted it off in several ways, and DFT relaxed only the highest point of the lowest one or two, with the height of its centre held and springs that keep its bonds from stretching far, which can raise it. A point whose layer then moved by over 0.8 Å is passed over, so the easiest way in may be lower. It lay 5.9 Å from the slab, and at -0.18 eV against the free molecule in rev-vdW-DF2. So no clear barrier over the gas was seen, but the potential may hide one further in.", "in_rev-vdW-DF2": {"bonded": "Ru to 3 Ru; Cl to 1 Ru (×2); Cl to 3 Ru (×2)", "bonded_on_the_clean_face": "Ru to 3 Ru; Cl to 1 Ru (×2); Cl to 2 Ru (×2)", "bonds_to_the_slab_Å": {"Ru1–Ru(s)": [2.64, 2.64, 2.71], "Cl2–Ru(s)": [2.49], "Cl3–Ru(s)": [2.56, 2.61, 2.77], "Cl4–Ru(s)": [2.41], "Cl5–Ru(s)": [2.56, 2.61, 2.77]}, "own_bonds_Å": {"Ru1–Cl2": 2.29, "Ru1–Cl3": 2.42, "Ru1–Cl4": 2.25, "Ru1–Cl5": 2.42}, "bader_charge_e": -0.82, "bader_charges_e": {"Ru1": 0.65, "Cl2": -0.39, "Cl3": -0.38, "Cl4": -0.33, "Cl5": -0.38}, "work_function_eV": {"the_layer_alone": 6.34, "with_it": 6.24}, "wavenumbers_cm-1": "84 107 131 156 156 166 182 185 187 193 206 241 245 344 398", "to_the_nearest_spectators_Å": ["Cl2–C(l) 2.91", "Cl2–C(l) 2.93", "Cl2–C(l) 2.93"], "structure_Å": "Ru1 0.00 0.00 2.05; Cl2 1.97 -1.14 2.35; Cl3 1.01 2.19 2.04; Cl4 -1.93 1.11 2.37; Cl5 -1.40 -1.97 2.04; Ru(s) -0.19 -1.42 -0.16; Ru(s) -1.54 0.89 0.01; Ru(s) 1.14 0.88 -0.16; Ru(s) 2.51 -1.45 -0.06; Ru(s) -0.17 3.23 -0.05; Ru(s) 2.50 3.22 -0.06; Ru(s) -1.54 -3.77 -0.06; Ru(s) -2.88 -1.47 -0.05; C(l) 4.40 -2.54 1.56; C(l) 3.94 0.97 1.82; C(l) 1.14 -3.90 1.82"}, "notes": ["Each method takes the free molecule at its own lowest spin, with 0 unpaired electrons in rev-vdW-DF2, but 4 in r²SCAN+rVV10. On the surface they all began from rev-vdW-DF2's spin, so one that favours another may bind it too weakly, by up to several tenths of an eV."], "doubts": ["Some of these results are doubtful; see the notes after them."], "notes_on_the_results": {"doubts": ["On PET-MAD 47 of 112 starts of RuCl4* on the clean face broke up, so it may split as it lands. Its state is only the lowest that stayed whole."]}, "run_times": ["a search for a fragment's layers with the learned potential PET-MAD (104 atoms): 2,716 s on 16 vCPUs (AMD EPYC).", "anneals by molecular dynamics, and relaxations with a learned potential, and not DFT (80 atoms): 136 s on one shared H100.", "relaxations with a learned potential, and not DFT, 2 runs (80 to 85 atoms): 2 s each on one shared H100.", "rev-vdW-DF2 relaxation of a slab in our DFT code, 9 runs (80 to 85 atoms): 74 to 753 s each on 16 vCPUs (AMD EPYC, Intel Xeon).", "rev-vdW-DF2 single point on a slab in our DFT code, with a search for lower electronic states, 8 runs (80 to 85 atoms): 51 to 808 s each on 16 vCPUs (AMD EPYC, Intel Xeon).", "a search for a fragment's poses with the learned potential PET-MAD (69 atoms): 851 s on 16 vCPUs (AMD EPYC).", "a search for a fragment's poses among spectators with the learned potential PET-MAD (85 atoms): 1,090 s on 16 vCPUs (Intel Xeon).", "r²SCAN+rVV10 single point on a slab in our DFT code, with a search for lower electronic states, 4 runs (80 to 85 atoms): 245 to 1,412 s each on 16 vCPUs (AMD EPYC, Intel Xeon).", "optB88-vdW single point on a slab in our DFT code, with a search for lower electronic states, 4 runs (80 to 85 atoms): 61 to 202 s each on 16 vCPUs (AMD EPYC, Intel Xeon).", "RPBE single point on a slab in our DFT code, with a search for lower electronic states, 4 runs (80 to 85 atoms): 66 to 106 s each on 16 vCPUs (AMD EPYC, Intel Xeon).", "rev-vdW-DF2 force constants of an adsorbate by finite differences in our DFT code (85 atoms): 670 s on 16 vCPUs (Intel Xeon).", "rev-vdW-DF2 relaxation with a molecule's height held in our DFT code, with the learned potential PET-MAD choosing the steps, 2 runs (85 atoms): 222 to 224 s each on 16 vCPUs (AMD EPYC)."]}